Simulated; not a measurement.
{"formula": "ZnScRhO4", "space_group": "Imma", "property": "surface energy and band edges", "of": {"face": "(1 1 0)", "terminations": ["Zn, with 2 O at 0.99 Å beneath it as cut", "2 O, with ScRh at 0.09 Å beneath it as cut"]}, "method": {"name": "r²SCAN on a slab", "program": "dft"}, "notes": ["The slab's two sides differ, so its energy and stress are their means, and any pair of numbers is in the order of the terminations.", "The slab is bare and stoichiometric. A learned potential (PET-OMat) chose its cut.", "The remaining notes are on the crystal's structure and ground state.", "The gap of an oxide of Zn, Cd, In or tetravalent Sn in r²SCAN is often half the real one."], "caution": "Some of these results are doubtful; see the notes after them.", "values": {"mean_surface_energy_J_per_m2": null, "ionisation_energy_eV": null, "electron_affinity_eV": null}, "structure": {"cell": {"a": 6.128, "b": 6.156, "c": 8.406}, "sites": [["Zn", "4e", 0, 0.25, 0.6168], ["Sc", "4a", 0, 0, 0], ["Rh", "4c", 0.25, 0.25, 0.25], ["O", "8h", 0, 0.0238, 0.2514], ["O", "8i", 0.2301, 0.25, 0.0042]], "relaxed_in": "r²SCAN", "starting_structure": "a calculated one from the Alexandria database", "slab": {"atoms": 70, "thickness_A": 21.7, "surface_cell": {"a": 6.04, "b": 6.04, "gamma": 91.9}}}, "ground_state": {"method": "r²SCAN", "program": "dft", "energy_above_hull_meV_per_atom": 5, "magnetic_order": "none"}, "notes_on_the_results": {"notes": ["As cut, the slab has an electric field inside, from a polar cut or from charge that passes between its sides, and it wasn't relaxed. Another termination of this face needn't have one. Such a field tilts a slab's levels, and makes its energy depend on its thickness. So its figures are unreliable, and none is given as a value.", "The cut breaks 5.5 Rh–O (2.07 Å), 5.5 Sc–O (2.09 Å) and 5.5 Zn–O (1.94 to 2.02 Å) bonds per nm², for the two new faces together."], "on_the_method": {"known_error": "None applies, since it gives no value."}}, "run_times": {"this_property": ["The learned potential PET-OMat, first guess at the structure, which DFT may not use (14 atoms): 13 s on 4 vCPUs (AMD EPYC).", "The learned potential PET-OMat, screening and relaxations of candidate slabs, 3 runs (at most 128 atoms): from 2.0 min (1 face) to 9.3 min (12 faces) on 16 vCPUs (Intel Xeon), summing to 14 min.", "r²SCAN single point, 19 runs: from 22 s (28 atoms, 105 k-points) to 17 min (140 atoms, 49 k-points, cell with vacuum) on 16 vCPUs (Intel Xeon), summing to 48 min.", "r²SCAN single point, 5 runs: from 15 s (14 atoms, 96 k-points) to 46 s (42 atoms, 9 k-points, cell with vacuum) on 4 vCPUs (Intel Xeon), summing to 2.3 min.", "r²SCAN relaxation in a fixed cell, 6 runs (cell with vacuum): from 29 s (42 atoms, 9 k-points, 7 steps) to 3.2 min (140 atoms, 12 k-points, 5 steps) on 16 vCPUs (Intel Xeon), summing to 10 min.", "r²SCAN single point with band energies, 3 runs (cell with vacuum): from 2.6 min (70 atoms, 25 k-points, bands at 20 k-points) to 5.9 min (140 atoms, 16 k-points, bands at 16 k-points) on 16 vCPUs (Intel Xeon), summing to 12 min.", "r²SCAN single point with band energies, 2 runs (14 atoms, bands at 1 k-point): 8 s (48 k-points) and 13 s (108 k-points) on 4 vCPUs (Intel Xeon).", "HSE06 single point with band energies (14 atoms, 108 k-points, bands at 1 k-point): 16 s on 16 vCPUs (Intel Xeon).", "HSE06 single point, 3 runs (cell with vacuum): from 2.3 min (42 atoms, 9 k-points) to 7.2 min (84 atoms, 6 k-points) on 16 vCPUs (Intel Xeon), summing to 13 min.", "Together these used 26 vCPU-hours.", "These runs were for 6 cuts of its faces together."]}}